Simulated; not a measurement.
{"formula": "BaPd3As", "space_group": "P4/nmm", "property": "optical response and colour of a metal", "method": {"name": "r²SCAN", "program": "dft", "known_error": "In our tests on 21 metals, its reflectance near 633 nm missed the measured one by 4 percentage points in the median, but by 19 to 28 in copper, TiN and AuAl₂, and in an earlier test by 38 in VN."}, "notes": ["The spectrum is that of independent particles, without local fields or spin–orbit coupling. The free electrons' damping isn't calculated, but taken as 0.1 eV. The transitions between bands are smeared by 0.1 eV, and their lifetimes, which would smooth peaks and dips, are left out.", "A reflectance is a flat surface's at normal incidence, and the colour is that of its mirror reflection in daylight. They and ε are means over polarisations. The film is free-standing and has that mean ε, and the sunlight is AM1.5G. The sphere is far smaller than the wavelength, and a value for a range is a mean over photon energy. The dip is the lowest clear local minimum from 390 to 750 nm, and its place is only rough.", "The lowest plasmon is taken as the first energy at which ε₁ rises through zero with an ε₂ under 2, or under 5 if that zero is sharp. The strongest peak of energy loss can lie far higher. Over 8 eV ε₁ often grazes zero, so the plasmon can be many eV wide, and another zero could have counted. Its energy hasn't been tested against measurement."], "values": {"unscreened_plasma_energy_of_free_electrons_eV": 2.9, "polarisation_of_plasmon_and_onset": "none, as they are those of the mean ε", "lowest_plasmon_eV": 11.93, "interband_onset_eV": null, "reflectance_percent": {"450 nm": 37, "550 nm": 49, "633 nm": 50, "650 nm": 50}, "permittivity_at_633_nm": {"ε1": 2.5, "ε2": 19}, "dip_in_reflectance": {"wavelength_nm": 450, "reflectance_percent": 37}, "interband_ε2": {"0.5 eV": 37, "0.75 eV": 19, "1 eV": 14, "1.25 eV": 15, "1.5 eV": 18, "2 eV": 18, "3 eV": 11, "5 eV": 5.4}, "colour_CIELAB": {"L*": 75, "a*": -1, "b*": 11, "C*": 11}, "sunlight_absorbed_by_an_opaque_piece_percent": 53, "daylight_through_a_10_nm_film_percent": 32, "width_of_hyperbolic_range_eV": 0.0, "absorption_of_a_small_sphere_in_water_um2_per_um3": {"400 to 700 nm": 18, "700 to 1350 nm": 6.3}, "mean_interband_ε2_from_800_to_2500_nm": 19}, "structure": {"origin_choice": 2, "cell": {"a": 6.196, "c": 5.412}, "sites": [["Ba", "2a", 0.75, 0.25, 0], ["Pd", "2c", 0.25, 0.25, 0.172], ["Pd", "4e", 0, 0, 0.5], ["As", "2c", 0.25, 0.25, 0.718]], "relaxed_in": "r²SCAN", "starting_structure": "a calculated one, made by putting other elements into a structure from the Materials Project or the Crystallography Open Database and relaxing it with the learned potential PET-OMat"}, "ground_state": {"method": "r²SCAN", "program": "dft", "energy_above_hull_meV_per_atom": 30, "magnetic_order": "none"}, "notes_on_the_results": {"notes": ["The free electrons' plasma energy is 2.90 eV (2.9 across c and 3.0 along c). The mean ε₁ first rises through zero at 0.85 eV, but with an ε₂ of 19 that is too damped to count as a plasmon. The lowest zero that is sharp, or has little loss, is the plasmon at 11.93 eV.", "Up to 8 eV, the mean ε₂ of the transitions between bands has local peaks of 37 at 0.5 eV and 19 at 1.8 eV. It is already over 1 at 0.3 eV, the lowest energy that is looked at, so no onset is given. A clear window, in which it stays under 1 just above the plasmon, is looked for only where the plasmon lies under 5 eV.", "At 633 nm, by axis, ε is 4.2 + 17i across c and −1.1 + 22i along c. Depending on the polarisation, it reflects 48% across c and 56% along c, a contrast of 8 points.", "The absorption of a small sphere of it in water has no strong, clear peak between 0.5 and 5 eV, but rises to 68 μm² per μm³ by 5 eV. The sphere's plasmon needs ε₁ near −3.5 and a small ε₂.", "From 3.21 eV to 4.24 eV, ε₁ is negative for one polarisation and positive for another, and that is the widest of several such stretches. But to count as hyperbolic it has to be larger in size than ε₂ in both, and no such range is 0.05 eV wide. Within that stretch it comes nearest at 3.56 eV, where ε is −0.67 + 8.4i across c and 1.7 + 7.6i along c.", "The remaining notes are on the crystal's structure and ground state.", "The crystal lies 30 meV per atom above another structure of this formula, one built by analogy with a form of BaPd₃P, in space group I4_1md."]}, "run_times": {"this_property": ["r²SCAN single point with independent-particle optics (10 atoms, 288 k-points, 180 bands, k·p interpolation between the k-points): 2.6 min on 4 vCPUs (AMD EPYC)."]}}